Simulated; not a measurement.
{"formula": "Tl4MgU3Te8", "space_group": "R-3m", "property": "Bader charges", "method": {"name": "r²SCAN+rVV10, with Bader's analysis of the density", "program": "our DFT code", "known_error": "In our tests on over 100 crystals, our DFT code's and VASP's mean charges of an element differed by 0.01 e in the median, and by about 0.3 e at most, in perchlorates, where our DFT code's match a calculation with all the electrons."}, "notes": ["Sites are numbered by element in the order of the structure's list, and are given only where an element's atoms differ by 0.05 e or more.", "A Bader charge is not an oxidation state: in a salt it's usually smaller, and in an alloy it also counts how the atoms share the space.", "Our own script averages the atoms' charges, and gives any maximum of the density on a bond between two like atoms of a non-metal or metalloid to those atoms.", "Electrons between the atoms, as in an electride, count as an atom's unless the density has a maximum there.", "The values leave out spin–orbit coupling.", "The remaining notes are on the crystal's structure and ground state.", "A partly filled 5f shell has several states in r²SCAN, and a calculation can end in one that is up to 0.1 eV per atom above the lowest, with another gap and another ranking of the magnetic orders. In our tests, r²SCAN's volumes for metals with moments on uranium ran from 4% too small to 7% too large.", "DFT can miss strong correlation in the 5f bands of uranium, so the real states at the Fermi level may be quite different.", "r²SCAN+rVV10 can give a metal moments that are too large, or that the real one lacks, and can choose the wrong order."], "caution": "The crystal's structure or ground state is in some doubt; see the notes after the results.", "values": {"mean_charges_e": {"Tl": 0.48, "Mg": 1.64, "U": 1.7, "Te": -1.08}, "charges_of_unlike_sites_e": {"Te1": -1.02, "Te2": -1.11}, "mean_basin_volumes_Å3": {"Tl": 32.3, "Mg": 7.3, "U": 23.9, "Te": 43.0}}, "structure": {"cell": {"a": 8.861, "c": 24.353}, "sites": [["Tl", "3a", 0, 0, 0], ["Tl", "9e", 0.5, 0, 0], ["Mg", "3b", 0, 0, 0.5], ["U", "9d", 0.5, 0, 0.5], ["Te", "6c", 0, 0, 0.2404], ["Te", "18h", 0.1629, 0.8371, 0.5714]], "relaxed_in": "r²SCAN+rVV10", "starting_structure": "a calculated one from the Alexandria database"}, "ground_state": {"method": "r²SCAN+rVV10", "program": "our DFT code", "energy_above_hull_meV_per_atom": 1, "magnetic_order": "ferromagnetic", "kind_of_order_is_decided_in_this_method": false}, "notes_on_the_results": {"notes": ["The remaining notes are on the crystal's structure and ground state.", "The ground state's moments on uranium are the spins alone, without the orbital moments that spin–orbit coupling brings. The real moments on uranium, and their order, may be quite different, and in many such metals they vanish.", "The magnetic order is undecided, since a further order might lie lower by a rougher run, and the search that included it couldn't be completed."]}, "run_times": {"this_property": ["Our DFT code, r²SCAN+rVV10 single point with Bader charges, with its SCF unconverged (16 atoms, 8×8×8 k-mesh, spin-polarised): 7.7 min on 16 vCPUs (AMD EPYC).", "Our DFT code, r²SCAN+rVV10 single point with Bader charges (16 atoms, 8×8×8 k-mesh, spin-polarised): 56 min on 32 vCPUs (Intel Xeon).", "Together these used 32 vCPU-hours."]}}